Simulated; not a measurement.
{"formula": "Na3In3TeS8", "space_group": "R-3m", "property": "spin–orbit splittings at the band edges", "method": {"name": "r²SCAN with spin–orbit coupling", "program": "dft", "known_error": "In our tests on 11 semiconductors with no atom heavier than tellurium, r²SCAN's split-off energies were typically 5% under the measured ones (in Carrier and Wei, arXiv:cond-mat/0403409), while its gaps are usually too narrow, and its spin splittings have had only one test against measurement (Sakano et al., arXiv:1205.3005)."}, "notes": ["The bands, and so the gap, were made self-consistent with spin–orbit coupling, with no atom moved.", "The crystal has an inversion, which with time reversal keeps every level twofold, so no band's spins are split.", "Coordinates of k are in the reciprocal axes of the conventional cell.", "The remaining notes are on the crystal's structure and ground state.", "The gap in r²SCAN is typically 20 to 30% too narrow, by our tests."], "structure": {"cell": {"a": 7.623, "c": 20.149}, "sites": [["Na", "9d", 0.5, 0, 0.5], ["In", "9e", 0.5, 0, 0], ["Te", "3a", 0, 0, 0], ["S", "6c", 0, 0, 0.2612], ["S", "18h", 0.165, 0.835, 0.5926]], "relaxed_in": "r²SCAN", "starting_structure": "a calculated one from the Alexandria database"}, "values": {"r²SCAN_gap_without_the_coupling_eV": 1.49, "r²SCAN_gap_with_the_coupling_eV": 1.49, "valence_top_at": "near k = (0.29, 0.4, 0.46)", "conduction_bottom_at": "Γ", "valence_spin_splitting_meV": 0, "valence_spin_splitting_coefficient_α_eV_Å": 0, "conduction_spin_splitting_meV": 0, "conduction_spin_splitting_coefficient_α_eV_Å": 0}, "ground_state": {"method": "r²SCAN", "program": "dft", "energy_above_hull_meV_per_atom": 20, "magnetic_order": "none"}, "notes_on_the_results": {"notes": ["Without the coupling, neither edge is a threefold level that lies clear of the other bands, so no split-off energy is given."]}, "run_times": {"this_property": ["r²SCAN+SOC single point with band energies (15 atoms, 3×3×3 k-mesh, with a search for the band edges over many further k-points): 13 s on 16 vCPUs (Intel Xeon)."]}}